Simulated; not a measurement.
{"series": "As in place of Si at the grain boundaries of CoSi (B20)", "what_changes": "the boundary", "about": "These values are gathered from the members' own records, and the series may have further members that aren't given here. A pair of members is compared in the methods that have both. The methods disagree on it if two put it in opposite orders, each by more than any stated margin, and it's otherwise too close to tell if one is within that margin. Signs are counted likewise. A percentage is null where the mean size is within the margin. Agreement between methods doesn't show that they're right.", "quantities": [{"quantity": "segregation energy, in eV: the guest's lowest form at the boundary less its lowest in the bulk, so negative where it's bound"}, {"quantity": "change in the ideal work of separation, in eV for each guest, when the boundary is parted into two free faces, with the guest in its lowest form on or just under either face"}]}